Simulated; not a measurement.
{"case": "W in place of Ti at the interface of C49-TiSi₂(010) on Si(001)", "method": "The results below are calculated by density functional theory, and not measured. Each follows the name of its functional. The learned potential PET-MAD relaxed 167 starting structures. From its lowest, r²SCAN in our DFT code (PAW, 500 eV, Gaussian smearing of 0.1 eV) relaxed 6 to 0.02 eV/Å on a shifted 3×3 k-mesh, and gave the listed sites' values on 6×6. The slab has a dipole correction. Its two ends are held, at the distance that PET-MAD's relaxation or else the clean cell gave, unless r²SCAN's stress across it was over 0.3 GPa and so reset that. HSE06, also in our DFT code, ran on the whole cell at r²SCAN's structures. Its value is its difference from r²SCAN on 4×4, added to r²SCAN's. Taking that on 3×3 instead moves the energies and shifts that are given by up to 0.01 eV. For 3 of HSE06's sites our DFT code warned that a state with a gap or unpaired electrons might lie lower, which wasn't pursued. Band edges are the bulk crystal's in the same functional, placed in the cell by the potential at its atoms. For the lower density, only each region's lowest site, and any undistorted rival of a distorted one, were relaxed again by r²SCAN in a wider cell, with spin where they had it and values on 3×3. The meshes leave a change of under about 0.03 eV between the densities unresolved. A site has spin only where a moment is given. Nothing has spin–orbit coupling.", "check_against_measurements": "This method failed its check against measurements: r²SCAN missed 14 segregation and partition energies at silicides and germanides by 0.46 eV (root mean square), against 0.28 eV for guessing zero, though nearly all of those rest on one study each and about half weren't at equilibrium. Its shifts at the lowest site missed 22 measured changes in the effective barrier, mostly at unknown densities of dopant, by 0.26 eV, against 0.29 eV for guessing no change, and had the right sign for only 11 of the 15 that were 0.1 eV or more. No measurement tested the segregation energy from the semiconductor's interior, which site is lowest, the barriers themselves, or any value in HSE06 or at the lower density.", "numerical_checks": "In 24 cases at contacts, r²SCAN single points in VASP came within 0.08 eV of our DFT code's for one segregation energy each and any shift, and a finer k-mesh moved those by up to 0.04 eV. A longer search found no lower site for that energy but for a form of Se in Si that only a dense sheet can take. A slab thinner by a fifth moved four dopants' energies at one contact by up to 0.07 eV from the semiconductor's interior and 0.13 eV from the metal's.", "limits": "This is one ordered interface at 0 K, with one dopant atom in each cell. It has no steps, dislocations, vacancies, clusters or second phases, which can dominate a real sample, and nothing tests whether so much of the dopant would dissolve.", "interface": "Calculated figures here are r²SCAN's, unless another method is named. C49-TiSi₂ (space group Cmcm, with a = 3.53, b = 13.52 and c = 3.57 Å before straining) is laid with its (010) face on Si(001), and its [0 0 1] direction along the semiconductor's [1 3 0]. The semiconductor has r²SCAN's own lattice, and the contact is strained to fit it, by −3.4% along that direction and −2.4% across it. That leaves it under a mean compression of 8.3 GPa, which a relaxed film lacks. That stress raises a dopant's energy inside the contact by about 0.26 eV for each 5 Å³ that it adds, and does the opposite for one that shrinks the crystal. This orientation was picked because it fits a small cell, and needn't be the one in which a real film grows. The Si ends in a plane of 4 Si, with 1 bond between those atoms. The next plane has 5 Si, and the one over it 5 Ti. The bonds from the semiconductor to the contact, up to 1.2 times the sum of the covalent radii, are 6 Si–Si of 2.36 to 2.56 Å and 4 Si–Ti of 2.67 to 2.79 Å. The slab has 29 Å of the semiconductor under 17 Å of the contact. The contact's far face is held on the strained crystal's sites, and is bare. Hydrogen closes every bond of the semiconductor's far face. The learned potential PET-MAD searched over where each crystal ends and how the two lie, with single atoms of Ti and Si added or removed, and r²SCAN relaxed 10 of its lowest structures. The lowest of those was taken. Short anneals with that potential then found no lower arrangement of the same atoms, and in r²SCAN another is only 0.10 eV higher. The search may have missed a lower structure, and kept only abrupt ones, so any mixing or further reaction of the two crystals is left out. The structure wasn't compared with a measured one.", "definitions": "The segregation energy is that of the cell with W on the lowest site found at the interface, less that with it on the lowest found in one side's interior, both in place of Ti. It is negative where the dopant prefers the interface, which reaches from about 2.9 Å under the boundary to 4.7 Å over it. The boundary is the height at which Si, below, meets C49-TiSi₂. The energies in sites count from that lowest site at the interface. Every cell is neutral and has one dopant, so in an interior too the dopants form a sheet. Its carriers can pass to the other side, 1 to 2 nm away, so that reference isn't a bulk crystal's at a set Fermi level. The shift is the doped cell's barrier for electrons less the clean cell's, from the electrostatic potential at the deep atoms of each side, so that it includes any band bending in the first 1 to 2 nm. The barrier for holes changes by as much the other way. A barrier lies between the Fermi level and a band edge of bulk Si, and is negative where the Fermi level is in that band. W was also tried in place of Si or as an interstitial, with DFT only where the potential put that near the lowest. Sites that replace different atoms are compared at the chemical potentials that the crystals Si and TiSi₂ set.", "warnings": ["Some of these results are doubtful; see the notes after them."], "dopant_density_in_1e14_per_cm2": 1.69, "segregation_energy_eV": {"from the interior of C49-TiSi₂": {"r2SCAN": -0.91, "HSE06": -0.93}}, "electron_barrier_shift_eV": {"r2SCAN": -0.01, "HSE06": -0.04}, "lowest_site_at_the_interface": {"relaxed_in": "r2SCAN", "place": "the second atomic layer of C49-TiSi₂", "sort": "in place of Ti", "height_over_the_boundary_A": 1.8, "neighbours": "9 Si at 2.47 to 2.69 Å and 4 Ti at 3.37 to 3.52 Å", "replaces_atom": 106}, "barriers_eV": {"r2SCAN": {"clean": {"for electrons": 0.4, "for holes": 0.38}, "doped": {"for electrons": 0.39, "for holes": 0.39}}, "HSE06": {"clean": {"for electrons": 0.53, "for holes": 0.62}, "doped": {"for electrons": 0.49, "for holes": 0.66}}}, "at_a_lower_density_in_r2SCAN": {"dopant_density_in_1e14_per_cm2": 0.84, "segregation_energy_eV": {"from the interior of C49-TiSi₂": -0.9}, "electron_barrier_shift_eV": -0.01, "neighbours_at_the_interface": "9 Si at 2.47 to 2.68 Å and 4 Ti at 3.35 to 3.52 Å"}, "over_all_sorts_of_site_in_r2SCAN": {"lowest_sort": {"at the interface": "in place of Ti", "inside Si": "as an interstitial", "inside C49-TiSi₂": "in place of Ti"}, "segregation_energy_eV": {"from the interior of Si": -4.11, "from the interior of C49-TiSi₂": -0.91}, "electron_barrier_shift_eV": -0.01}, "sites": [{"relaxed_in": "r2SCAN", "place": "the interior of Si", "sort": "as an interstitial", "height_over_the_boundary_A": -13.1, "neighbours": "10 Si at 2.43 to 2.76 Å", "counts_as_the_interface": false, "energy_eV": {"r2SCAN": 4.11}, "raises_the_upper_ends_levels_against_the_lowers_by_eV": {"r2SCAN": 0.1}}, {"relaxed_in": "r2SCAN", "place": "the second atomic layer of C49-TiSi₂", "sort": "in place of Ti", "height_over_the_boundary_A": 1.7, "neighbours": "10 Si at 2.55 to 3.12 Å and 4 Ti at 3.46 to 3.48 Å", "replaces_atom": 121, "counts_as_the_interface": true, "energy_eV": {"r2SCAN": 0.52}, "electron_barrier_shift_eV": {"r2SCAN": 0.06}}, {"relaxed_in": "r2SCAN", "place": "the second atomic layer of C49-TiSi₂", "sort": "in place of Ti", "height_over_the_boundary_A": 1.8, "neighbours": "9 Si at 2.47 to 2.69 Å and 4 Ti at 3.37 to 3.52 Å", "replaces_atom": 106, "counts_as_the_interface": true, "energy_eV": {"r2SCAN": 0.0, "HSE06": 0.0}, "electron_barrier_shift_eV": {"r2SCAN": -0.01, "HSE06": -0.04}}, {"relaxed_in": "r2SCAN", "place": "the second atomic layer of C49-TiSi₂", "sort": "in place of Ti", "height_over_the_boundary_A": 1.8, "neighbours": "8 Si at 2.50 to 2.61 Å and 4 Ti at 3.40 to 3.46 Å", "replaces_atom": 101, "counts_as_the_interface": true, "energy_eV": {"r2SCAN": 0.08, "HSE06": 0.14}, "electron_barrier_shift_eV": {"r2SCAN": 0.05, "HSE06": 0.05}}, {"relaxed_in": "r2SCAN", "place": "the interior of C49-TiSi₂", "sort": "in place of Ti", "height_over_the_boundary_A": 8.6, "neighbours": "10 Si at 2.54 to 2.93 Å and 6 Ti at 3.39 to 3.44 Å", "replaces_atom": 129, "counts_as_the_interface": false, "energy_eV": {"r2SCAN": 0.91, "HSE06": 0.93}}], "change_in_an_electrons_potential_energy": {"about": "In r²SCAN, with the dopant on that lowest site: the median over the other atoms in slices of 4 Å, against the deep atoms of Si.", "height_over_the_boundary_A": [-29, -26, -23, -19, -14, -10, -6, -2, 3, 7, 10, 14, 17], "eV": [0.0, 0.0, 0.0, 0.0, 0.0, 0.0, 0.0, 0.0, -0.04, 0.0, 0.01, 0.02, 0.02]}, "structures": {"about": "Cartesian positions in Å, both relaxed in r²SCAN. The doped one has the lowest site at the interface, and began from PET-MAD's relaxed structure. Atoms count from 1.", "cell": [[7.6993, 0.0, 0.0], [0.0, 7.6993, 0.0], [0.0, 0.0, 61.1547]], "boundary_z": 37.22, "held_atoms": [1, 2, 9, 10, 17, 18, 25, 26, 33, 34, 35, 36, 37, 38, 39, 40, 141, 143, 144, 149, 151, 152, 157, 159, 160, 165, 167, 168, 173, 175, 176], "clean": ["Si 3.557 3.854 7.873", "Si 3.905 5.779 9.159", "Si 5.825 1.930 10.520", "Si 5.788 3.855 11.880", "Si 0.014 0.005 13.240", "Si 0.016 1.930 14.601", "Si 1.941 5.780 15.962", "Si 1.941 0.005 17.323", "Si 3.558 0.004 7.873", "Si 3.905 1.929 9.159", "Si 5.825 5.779 10.520", "Si 5.788 0.005 11.880", "Si 0.014 3.855 13.240", "Si 0.016 5.780 14.601", "Si 1.941 1.930 15.962", "Si 1.941 3.856 17.323", "Si 7.406 3.855 7.877", "Si 0.056 5.780 9.162", "Si 1.976 1.930 10.520", "Si 1.939 3.855 11.880", "Si 3.864 0.005 13.241", "Si 3.866 1.930 14.602", "Si 5.791 5.780 15.963", "Si 5.791 0.006 17.325", "Si 7.405 0.005 7.877", "Si 0.055 1.930 9.162", "Si 1.977 5.780 10.520", "Si 1.939 0.005 11.880", "Si 3.864 3.855 13.241", "Si 3.866 5.780 14.602", "Si 5.791 1.930 15.963", "Si 5.791 3.855 17.325", "H 2.084 3.853 7.670", "H 4.124 3.854 6.500", "H 2.085 0.004 7.669", "H 4.125 0.004 6.500", "H 0.270 3.855 6.503", "H 5.932 3.857 7.678", "H 5.931 0.006 7.679", "H 0.269 0.005 6.503", "Si 3.865 3.856 18.685", "Si 3.865 5.781 20.047", "Si 5.790 1.931 21.404", "Si 5.790 3.855 22.765", "Si 0.012 0.007 24.131", "Si 0.013 1.932 25.493", "Si 1.941 5.781 26.832", "Si 1.935 7.697 28.195", "Si 3.852 3.857 29.578", "Si 3.865 0.006 18.685", "Si 3.864 1.931 20.046", "Si 5.791 5.781 21.406", "Si 5.791 0.008 22.765", "Si 0.011 3.855 24.130", "Si 0.007 5.780 25.491", "Si 1.941 1.932 26.847", "Si 1.947 3.865 28.195", "Si 3.840 0.003 29.572", "Si 0.017 3.856 18.685", "Si 0.017 5.780 20.047", "Si 1.941 1.931 21.411", "Si 1.941 3.857 22.774", "Si 3.871 0.007 24.130", "Si 3.869 1.931 25.493", "Si 5.791 5.781 26.871", "Si 5.788 0.012 28.233", "Si 0.042 3.861 29.572", "Si 0.017 0.006 18.685", "Si 0.018 1.931 20.046", "Si 1.941 5.781 21.410", "Si 1.941 0.006 22.774", "Si 3.869 3.856 24.131", "Si 3.875 5.782 25.491", "Si 5.791 1.931 26.862", "Si 5.794 3.851 28.233", "Si 0.031 0.006 29.578", "Si 3.858 5.783 30.941", "Si 5.791 1.932 32.186", "Si 5.746 3.801 33.576", "Si 7.690 7.697 35.047", "Si 0.005 1.911 36.420", "Si 3.450 6.584 38.231", "Si 3.818 1.926 30.931", "Si 5.791 5.782 32.290", "Si 5.836 0.063 33.577", "Si 7.598 3.819 35.003", "Si 7.041 5.776 36.259", "Si 1.941 1.935 37.767", "Si 0.025 5.780 30.941", "Si 1.941 1.932 32.390", "Si 1.907 3.900 33.739", "Si 3.984 0.047 35.004", "Si 3.878 1.955 36.421", "Si 6.501 0.504 38.177", "Si 0.065 1.937 30.931", "Si 1.941 5.782 32.319", "Si 1.975 7.664 33.739", "Si 3.892 3.867 35.048", "Si 4.540 5.789 36.260", "Si 5.080 3.367 38.178", "Ti 1.166 7.320 38.961", "Ti 6.557 0.385 42.940", "Si 1.170 7.319 43.556", "Si 7.329 6.559 40.881", "Si 0.401 1.165 40.927", "Ti 4.208 1.212 38.957", "Ti 1.941 1.936 42.971", "Si 4.256 1.167 43.559", "Si 2.696 0.401 40.921", "Si 3.481 2.706 40.927", "Ti 2.716 4.250 38.961", "Ti 0.389 5.016 42.934", "Si 2.711 4.252 43.556", "Si 1.185 3.470 40.921", "Si 1.941 5.785 40.912", "Ti 7.373 2.658 38.957", "Ti 5.024 3.486 42.940", "Si 7.325 2.704 43.559", "Si 5.790 1.936 40.916", "Si 6.557 4.242 40.883", "Ti 5.791 5.785 38.748", "Ti 3.493 6.555 42.934", "Si 5.790 5.785 43.573", "Si 4.252 5.012 40.881", "Si 5.024 7.328 40.883", "Si 0.433 4.986 38.231", "Ti 2.710 0.396 45.803", "Si 0.400 1.162 45.160", "Ti 5.790 1.936 45.805", "Si 3.481 2.709 45.160", "Ti 4.252 5.016 45.806", "Si 1.941 5.785 45.165", "Ti 1.171 3.476 45.803", "Si 6.561 4.243 45.169", "Ti 7.329 6.555 45.806", "Si 5.020 7.327 45.169", "Ti 0.401 1.166 49.816", "Si 2.710 0.396 50.507", "Si 1.171 7.326 47.814", "Si 1.941 1.936 47.817", "Ti 4.250 1.166 52.649", "Si 1.941 1.936 52.151", "Si 2.711 0.397 54.654", "Si 3.480 2.706 54.655", "Ti 3.481 2.706 49.816", "Si 5.790 1.936 50.507", "Si 4.251 1.166 47.815", "Si 5.020 3.476 47.819", "Ti 7.330 2.706 52.649", "Si 5.020 3.476 52.151", "Si 5.790 1.936 54.654", "Si 6.560 4.246 54.655", "Ti 1.941 5.786 49.816", "Si 4.250 5.016 50.507", "Si 2.710 4.246 47.814", "Si 3.480 6.557 47.819", "Ti 5.790 5.786 52.649", "Si 3.481 6.556 52.150", "Si 4.250 5.016 54.654", "Si 5.020 7.326 54.655", "Ti 6.560 4.246 49.818", "Si 1.171 3.476 50.507", "Si 7.330 2.706 47.815", "Si 0.401 5.015 47.819", "Ti 2.710 4.246 52.649", "Si 0.401 5.016 52.150", "Si 1.171 3.476 54.654", "Si 1.941 5.786 54.655", "Ti 5.021 7.326 49.818", "Si 7.330 6.556 50.507", "Si 5.790 5.786 47.816", "Si 6.561 0.396 47.819", "Ti 1.171 7.326 52.649", "Si 6.560 0.396 52.151", "Si 7.330 6.556 54.654", "Si 0.401 1.166 54.655"], "doped": ["Si 3.557 3.854 7.880", "Si 3.905 5.779 9.165", "Si 5.826 1.931 10.527", "Si 5.792 3.856 11.887", "Si 0.018 0.008 13.248", "Si 0.023 1.933 14.609", "Si 1.949 5.784 15.971", "Si 1.951 0.009 17.333", "Si 3.558 0.004 7.880", "Si 3.905 1.929 9.166", "Si 5.826 5.781 10.526", "Si 5.792 0.007 11.887", "Si 0.019 3.857 13.248", "Si 0.023 5.783 14.609", "Si 1.949 1.934 15.971", "Si 1.951 3.859 17.332", "Si 7.406 3.855 7.884", "Si 0.056 5.780 9.168", "Si 1.977 1.931 10.527", "Si 1.943 3.856 11.887", "Si 3.869 0.008 13.249", "Si 3.873 1.933 14.610", "Si 5.799 5.784 15.972", "Si 5.801 0.010 17.334", "Si 7.405 0.005 7.884", "Si 0.055 1.930 9.168", "Si 1.978 5.781 10.527", "Si 1.943 0.007 11.887", "Si 3.868 3.858 13.249", "Si 3.873 5.783 14.610", "Si 5.799 1.934 15.972", "Si 5.801 3.859 17.334", "H 2.084 3.853 7.676", "H 4.124 3.854 6.506", "H 2.085 0.004 7.675", "H 4.125 0.004 6.507", "H 0.270 3.855 6.510", "H 5.932 3.857 7.685", "H 5.931 0.006 7.686", "H 0.269 0.005 6.509", "Si 3.876 3.860 18.695", "Si 3.878 5.785 20.057", "Si 5.804 1.937 21.415", "Si 5.805 3.860 22.777", "Si 0.029 0.014 24.142", "Si 0.031 1.938 25.505", "Si 1.960 5.791 26.845", "Si 1.954 7.706 28.212", "Si 3.875 3.867 29.589", "Si 3.875 0.010 18.695", "Si 3.877 1.936 20.056", "Si 5.804 5.786 21.417", "Si 5.807 0.014 22.776", "Si 0.028 3.862 24.142", "Si 0.026 5.788 25.502", "Si 1.959 1.939 26.862", "Si 1.968 3.875 28.208", "Si 3.862 0.012 29.586", "Si 0.028 3.860 18.695", "Si 0.030 5.785 20.058", "Si 1.955 1.937 21.422", "Si 1.957 3.862 22.786", "Si 3.888 0.014 24.142", "Si 3.888 1.937 25.508", "Si 5.811 5.790 26.883", "Si 5.811 0.019 28.250", "Si 0.064 3.872 29.584", "Si 0.028 0.010 18.696", "Si 0.031 1.936 20.057", "Si 1.955 5.786 21.422", "Si 1.958 0.012 22.784", "Si 3.886 3.862 24.145", "Si 3.894 5.790 25.503", "Si 5.811 1.938 26.876", "Si 5.816 3.860 28.244", "Si 0.052 0.013 29.601", "Si 3.880 5.792 30.954", "Si 5.815 1.951 32.201", "Si 5.760 3.813 33.604", "Si 7.724 7.716 35.059", "Si -0.027 1.924 36.434", "Si 3.450 6.628 38.181", "Si 3.843 1.937 30.942", "Si 5.807 5.792 32.311", "Si 5.869 0.083 33.585", "Si 7.621 3.833 35.014", "Si 7.070 5.797 36.268", "Si 1.933 1.955 37.832", "Si 0.047 5.783 30.966", "Si 1.968 1.943 32.402", "Si 1.942 3.897 33.770", "Si 4.009 0.058 34.996", "Si 3.842 1.917 36.467", "Si 6.467 0.485 38.140", "Si 0.088 1.953 30.945", "Si 1.970 5.778 32.340", "Si 1.999 7.672 33.741", "Si 3.920 3.866 35.107", "Si 4.570 5.821 36.252", "Si 5.068 3.389 38.168", "Ti 1.150 7.321 38.952", "Ti 6.551 0.387 42.928", "Si 1.164 7.319 43.556", "Si 7.327 6.557 40.870", "Si 0.396 1.163 40.920", "W 4.228 1.224 39.020", "Ti 1.933 1.933 42.954", "Si 4.248 1.168 43.555", "Si 2.689 0.394 40.924", "Si 3.463 2.724 40.947", "Ti 2.726 4.245 38.964", "Ti 0.385 5.018 42.928", "Si 2.704 4.251 43.556", "Si 1.173 3.473 40.914", "Si 1.939 5.784 40.900", "Ti 7.353 2.647 38.961", "Ti 5.017 3.484 42.929", "Si 7.322 2.706 43.561", "Si 5.797 1.946 40.947", "Si 6.550 4.244 40.884", "Ti 5.783 5.779 38.774", "Ti 3.486 6.557 42.926", "Si 5.786 5.785 43.575", "Si 4.251 5.019 40.889", "Si 5.025 7.323 40.897", "Si 0.425 4.971 38.228", "Ti 2.706 0.397 45.799", "Si 0.395 1.163 45.157", "Ti 5.785 1.936 45.802", "Si 3.477 2.708 45.158", "Ti 4.248 5.015 45.803", "Si 1.935 5.787 45.161", "Ti 1.166 3.474 45.798", "Si 6.559 4.244 45.170", "Ti 7.324 6.556 45.801", "Si 5.013 7.328 45.166", "Ti 0.400 1.167 49.814", "Si 2.710 0.396 50.507", "Si 1.168 7.325 47.812", "Si 1.937 1.936 47.817", "Ti 4.250 1.166 52.649", "Si 1.940 1.937 52.150", "Si 2.711 0.397 54.654", "Si 3.480 2.706 54.655", "Ti 3.479 2.706 49.815", "Si 5.789 1.936 50.506", "Si 4.247 1.166 47.814", "Si 5.017 3.476 47.819", "Ti 7.330 2.706 52.649", "Si 5.020 3.476 52.150", "Si 5.790 1.936 54.654", "Si 6.560 4.246 54.655", "Ti 1.938 5.786 49.814", "Si 4.248 5.016 50.506", "Si 2.708 4.245 47.812", "Si 3.478 6.557 47.819", "Ti 5.790 5.786 52.649", "Si 3.480 6.555 52.152", "Si 4.250 5.016 54.654", "Si 5.020 7.326 54.655", "Ti 6.558 4.245 49.815", "Si 1.169 3.476 50.506", "Si 7.326 2.706 47.813", "Si 0.398 5.016 47.819", "Ti 2.710 4.246 52.649", "Si 0.400 5.016 52.151", "Si 1.171 3.476 54.654", "Si 1.941 5.786 54.655", "Ti 5.019 7.326 49.815", "Si 7.329 6.556 50.506", "Si 5.787 5.786 47.815", "Si 6.557 0.396 47.819", "Ti 1.171 7.326 52.649", "Si 6.560 0.397 52.151", "Si 7.330 6.556 54.654", "Si 0.401 1.166 54.655"]}, "notes_on_the_results": {"warnings": ["In r²SCAN the fit leaves C49-TiSi₂ under a mean pressure of 8.3 GPa, which can move a misfitting dopant's energy there by tenths of an eV from a relaxed film's."]}, "run_times": ["r²SCAN relaxation in our DFT code, 11 runs (176 to 352 atoms): 179 to 637 s each on 16 vCPUs (AMD EPYC).", "search of the dopant's sites with the learned potential PET-MAD (176 atoms): 594 s on 16 vCPUs (AMD EPYC).", "r²SCAN single point in our DFT code, 18 runs (2 to 352 atoms): 3 to 705 s each on 16 vCPUs (AMD EPYC, Intel Xeon).", "HSE06 single point in our DFT code, 4 runs (176 atoms): 411 to 773 s each on 60 vCPUs (Intel Xeon).", "HSE06 single point in our DFT code, 4 runs (176 atoms): 357 to 420 s each on 32 vCPUs (AMD EPYC).", "r²SCAN single point in our DFT code, 2 runs (352 atoms): 343 to 346 s each on 32 vCPUs (AMD EPYC).", "r²SCAN band edges of a bulk crystal in our DFT code, 2 runs (2 atoms): 5 s each on 16 vCPUs (AMD EPYC).", "HSE06 band edges of a bulk crystal in our DFT code (2 atoms): 7 s on 16 vCPUs (AMD EPYC)."]}